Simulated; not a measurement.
{"formula": "CuNi3Se6", "space_group": "R3", "property": "orbital make-up of the electronic states", "method": {"name": "r²SCAN, with Löwdin's projections of the states", "program": "our DFT code", "known_error": "In our tests on 61 crystals, our DFT code and VASP agreed within 0.05 eV on a centre and 1 point on a share nine times in ten, but another choice of orbitals often changes a share by 10 to 60% of itself, and typically moves a centre by 0.1 eV, or by 0.3 for an early metal's d and 0.7 for a metal's p."}, "notes": ["Our DFT code projects the states on free atoms' orbitals, made orthogonal by Löwdin's method, and our own script averages over energy, so counts and shares are approximate.", "A shell's centre is the mean energy of the middle 80% of its filled states, over all its element's atoms, and its marks are the means around their 10% and 90% points. Its count includes its share of the bonds, so a formally empty shell has one too.", "Energies are from the Fermi level, and states are counted down to −12 eV, or −17 for Se 4p. A shell may have gaps between its marks, so its centre is a mean and needn't be a level. Weight in a distant band can pull a mark far out, and the centre too.", "Densities of states are of both spins, and are converged to about 5%, except beside narrow peaks and in dips. Those at the Fermi level are averaged over about 0.1 eV, so beside a steep edge they take in its tail.", "The rest of the states lies in shells that aren't named, such as most elements' outer s, or in no orbital, as between the atoms. Most metals' empty p shells aren't projected on, so their neighbours' counts and shares take in part of that weight.", "These states are calculated without spin–orbit coupling, which would split Se 4p."], "values": {"filled_shells": {"Cu 3d": {"electrons_per_atom": 9.6, "centre_eV": -3.12, "lower_mark_eV": -4.5, "upper_mark_eV": -1.8}, "Ni 3d": {"electrons_per_atom": 8.6, "centre_eV": -2.48, "lower_mark_eV": -4.3, "upper_mark_eV": -1.2}, "Se 4p": {"electrons_per_atom": 4.4, "centre_eV": -3.74, "lower_mark_eV": -6.3, "upper_mark_eV": -0.8}}, "states_at_the_fermi_level_per_eV_per_atom": 0.5, "mean_states_per_eV_per_atom_in_ranges_from_the_fermi_level": {"−1.5 to 0 eV": 0.64, "−0.3 to 0 eV": 0.46, "0 to 0.3 eV": 0.51, "0 to 1.5 eV": 0.65}, "shares_at_the_fermi_level_percent": {"Se 4p": 56, "Ni 3d": 33, "Cu 3d": 5, "the rest": 6}, "states_at_the_fermi_level_per_eV_per_atom_of_its_element": {"Cu 3d": 0.27, "Ni 3d": 0.55, "Se 4p": 0.47}}, "structure": {"cell": {"a": 6.162, "c": 16.13}, "sites": [["Cu", "3a", 0, 0, 0], ["Ni", "3a", 0, 0, 0.1974], ["Ni", "3a", 0, 0, 0.5077], ["Ni", "3a", 0, 0, 0.7017], ["Se", "9b", 0.0028, 0.6895, 0.1036], ["Se", "9b", 0.0385, 0.3595, 0.2682]], "relaxed_in": "r²SCAN", "starting_structure": "a calculated one from the Alexandria database"}, "ground_state": {"method": "r²SCAN", "program": "our DFT code", "energy_above_hull_meV_per_atom": 92, "magnetic_order": "none"}, "notes_on_the_results": {"notes": ["Within 1.5 eV of the Fermi level the density of states, per eV and atom and averaged over about 0.1 eV, is highest (1.01) at the lower end of that range. Within 1.5 eV of the Fermi level it is lowest (0.42) at −0.20 eV."]}, "run_times": {"this_property": ["Our DFT code, r²SCAN single point with density of states (10 atoms, 7×7×7 k-mesh, 13×13×13 k-mesh for the density of states): 37 s on 16 vCPUs (AMD EPYC)."]}}